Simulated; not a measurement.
{"formula": "K3Ac3ZrS8", "space_group": "R-3m", "property": "refractive index and optical absorption", "method": {"name": "r²SCAN+rVV10 by independent particles, moved to HSE06's gap, without excitons, local fields, phonons or spin–orbit coupling", "program": "dft", "known_error": "In our tests on 54 crystals with direct gaps over 1.2 eV, it missed the refractive index measured below the gap by 3% on average, while Abbe numbers were about a quarter too high, and absorption near the edge was often only half the measured."}, "notes": ["The onsets share the error of HSE06's gap. In our tests on 150 semiconductors to which it gave 1 to 4 eV, HSE06 missed the measured gap by 0.3 eV on average, and was up to about 1 eV too narrow in ionic ones.", "The remaining notes are on the crystal's structure and ground state.", "The gap in r²SCAN+rVV10 is typically 20 to 30% too narrow, by our tests."], "caution": "Some of these results are doubtful; see the notes after them.", "structure": {"cell": {"a": 8.538, "c": 22.041}, "sites": [["K", "9d", 0.5, 0, 0.5], ["Ac", "9e", 0.5, 0, 0], ["Zr", "3a", 0, 0, 0], ["S", "6c", 0, 0, 0.2595], ["S", "18h", 0.1476, 0.8524, 0.0661]], "relaxed_in": "r²SCAN+rVV10", "starting_structure": "a calculated one from the Alexandria database"}, "values": {"refractive_index_at_long_wavelengths": 2.15, "electronic_permittivity": 4.6, "refractive_index_at_589_nm": 2.27, "refractive_index_at_589_nm_by_polarisation": {"across c": 2.33, "along c": 2.13}, "birefringence_at_long_wavelengths": 0.156, "birefringence_at_589_nm": 0.202, "abbe_number": 11, "onset_of_direct_absorption_at_1_per_μm_eV": 3.19, "onset_above_band_gap_eV": 0.08, "onset_of_direct_absorption_at_10_per_μm_eV": 3.53, "direct_absorption_at_589_nm_per_μm": 0, "efficiency_of_an_ideal_solar_cell_0.5_μm_thick_by_direct_absorption_percent": 2.9}, "ground_state": {"method": "r²SCAN+rVV10", "program": "dft", "energy_above_hull_meV_per_atom": 53, "magnetic_order": "none"}, "notes_on_the_results": {"notes": ["Every transition is moved up by 0.57 eV, which makes the least direct gap 3.10 eV, as in HSE06. That is also its band gap.", "The transition across r²SCAN+rVV10's least direct gap, at Γ, is weak: its Kane energy 2|p|²/m is 0.62 eV, as a mean over polarisations (0.93 across c and 0.00 along c). That is summed over the 2 transitions within about 0.03 eV of the lowest. The first transition at that point whose mean Kane energy is 1 eV or more lies 0.28 eV higher.", "Some polarisation reaches 1 per μm at 3.16 eV, and at 3.29 eV all of them do, a spread of 0.13 eV. By axis, it is first reached at 3.16 eV across c and 3.29 eV along c.", "Up to 10 eV, the mean ε₂, smoothed by 0.1 eV, has peaks of 5.0 at 3.8 eV, 4.2 at 4.9 eV, 4.9 at 6.2 eV and 6.1 at 7.6 eV.", "Sunlight (AM1.5G) offers 1.3 mA/cm² above the band gap of 3.10 eV, of which a film 500 nm thick on a mirror, with no reflection at its front, absorbs 1.1. With only the radiative loss of a perfect absorber with that gap, a film's efficiency would be 2.9%.", "Spin–orbit coupling, which is left out, narrows the least direct gap by 0.06 eV, and may move the onsets by as much."]}, "run_times": {"this_property": ["HSE06 single point with band energies (15 atoms, 25 k-points, bands at 4 k-points): 41 s on 32 vCPUs (Intel Xeon).", "r²SCAN+rVV10 single point with independent-particle optics, 2 runs (15 atoms, 50 k-points): 2.1 min (1 k-point for the optics, 75 empty bands) and 15 min (122 empty bands, k·p interpolation between the k-points) on 4 vCPUs (Intel Xeon).", "Together these used 91 vCPU-minutes."]}}